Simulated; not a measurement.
{"formula": "Sr3Sn2As4", "space_group": "P2_1/c", "property": "refractive index and optical absorption", "method": {"name": "r²SCAN+rVV10 by independent particles, moved to HSE06's gap, without excitons, local fields, phonons or spin–orbit coupling", "program": "dft", "known_error": "In our tests on 54 crystals with direct gaps over 1.2 eV, it missed the refractive index measured below the gap by 3% on average, while Abbe numbers were about a quarter too high, and absorption near the edge was often only half the measured."}, "notes": ["The onsets share the error of HSE06's gap. In our tests on 150 semiconductors to which it gave 1 to 4 eV, HSE06 missed the measured gap by 0.3 eV on average, and was up to about 1 eV too narrow in ionic ones."], "caution": "The crystal's structure or ground state is in some doubt; see the notes after the results.", "structure": {"cell": {"a": 7.716, "b": 19.201, "c": 7.724, "beta": 111.97}, "sites": [["Sr", "4e", 0.2119, 0.1824, 0.009], ["Sr", "4e", 0.2592, 0.0607, 0.511], ["Sr", "4e", 0.263, 0.5615, 0.5058], ["Sn", "4e", 0.2069, 0.6223, 0.0288], ["Sn", "4e", 0.3206, 0.7436, 0.9102], ["As", "4e", 0.0045, 0.0544, 0.7588], ["As", "4e", 0.0227, 0.6826, 0.2224], ["As", "4e", 0.4745, 0.1949, 0.7721], ["As", "4e", 0.4913, 0.0634, 0.2464]], "relaxed_in": "r²SCAN+rVV10", "starting_structure": "a calculated one from the Materials Project"}, "values": {"refractive_index_at_long_wavelengths": 3.15, "electronic_permittivity": 9.91, "refractive_index_at_589_nm": 3.94, "refractive_index_at_589_nm_by_polarisation": {"at 23° from a": 3.75, "along b": 3.85, "at 44° from c": 4.22}, "birefringence_at_long_wavelengths": 0.154, "birefringence_at_589_nm": 0.467, "abbe_number": null, "onset_of_direct_absorption_at_1_per_μm_eV": 1.67, "onset_above_band_gap_eV": 0.45, "onset_of_direct_absorption_at_10_per_μm_eV": 1.95, "direct_absorption_at_589_nm_per_μm": 18, "efficiency_of_an_ideal_solar_cell_0.5_μm_thick_by_direct_absorption_percent": 21.0}, "ground_state": {"method": "r²SCAN+rVV10", "program": "dft", "energy_above_hull_meV_per_atom": 0, "magnetic_order": "none"}, "notes_on_the_results": {"notes": ["Every transition is moved up by 0.30 eV, which makes the least direct gap 1.34 eV, as in HSE06. The band gap in HSE06 is 1.22 eV, and without phonons nothing is absorbed between the two.", "The transition across r²SCAN+rVV10's least direct gap, at Γ, is forbidden or nearly so: its Kane energy 2|p|²/m is under 0.01 eV. The first transition at that point whose mean Kane energy is 1 eV or more lies 0.79 eV higher.", "Direct absorption that is under 1 per μm, but can still matter in a thick piece, begins at the least direct gap of 1.34 eV.", "The polarisations' onsets lie close together: their spread, from where one reaches 1 per μm to where all do, is 0.08 eV.", "Up to 8 eV, the mean ε₂, smoothed, has a peak of 14 at 4.1 eV.", "Light of 589 nm lies above the direct gap, so the index there is the real part of a complex one, which we haven't tested and which can change fast with the wavelength. The mean index doesn't rise from 656 nm to 486, where it is 3.99 and 3.69, so it has no Abbe number.", "Sunlight (AM1.5G) offers 39.2 mA/cm² above the band gap of 1.22 eV, of which a film 500 nm thick on a mirror, with no reflection at its front, absorbs 25.0 by direct transitions. With only the radiative loss of a perfect absorber with that gap, a film's efficiency would be 21.0%.", "The remaining notes are on the crystal's structure and ground state.", "Learned potentials relaxed some other structures of this formula and put them higher, and DFT didn't calculate them, so one may still be lower.", "At its size, the gap in r²SCAN+rVV10 is typically 20 to 40% too narrow, by our tests, and can be under half the real one."]}, "run_times": {"this_property": ["HSE06 single point with band energies (36 atoms, 6 k-points, bands at 5 k-points): 58 s on 32 vCPUs (AMD EPYC).", "r²SCAN+rVV10 single point with independent-particle optics, 2 runs (36 atoms, 30 k-points): 96 s (1 k-point for the optics, 116 empty bands) and 50 min (246 empty bands) on 16 vCPUs (AMD EPYC).", "Together these used 14 vCPU-hours."]}}